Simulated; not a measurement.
{"title": "PH₃(g) + CH₃* → PH₂* + CH₄(g), at a surface Ga atom at the trench's edge on GaAs(001)-β2(2×4)", "sort": "exchange with a surface group", "process": "epitaxy on GaAs from the vapour, or its doping, pretreatment or contamination", "equation": "PH₃(g) + CH₃* → PH₂* + CH₄(g)", "surface": "GaAs(001)-β2(2×4): two As dimers on top and one in a trench. It is clean but for the reacting site. The site is a threefold atom at the trench's edge and the dimer atom that it bears (Ga and As), of which the first bears CH₃ and the second H. The step takes place at the first of those two atoms. In the equation, * marks a group on the surface.", "molecules": ["phosphine"], "series": [{"series": "exchange with a surface group, as the reaction changes (crystal: GaAs; face: (001)-β2(2×4); cover of the other sites: none; other atom's group: H; at a surface Ga atom at the trench's edge)", "what_changes": "the reaction", "here": "PH₃(g) + CH₃* → PH₂* + CH₄(g)"}, {"series": "exchange with a surface group, as the crystal changes (reaction: PH₃(g) + CH₃* → PH₂* + CH₄(g); face: (001)-β2(2×4); cover of the other sites: none; site: a threefold atom at the trench's edge and the dimer atom that it bears; other atom's group: H)", "what_changes": "the crystal", "here": "GaAs, at a surface Ga atom at the trench's edge"}], "method": {"slab": "The slab has 7 atomic layers, and was built at the bulk's r²SCAN+rVV10 lattice constants. Its lowest two layers are held, as is the underside's ending of H on three dangling bonds in four. The top's reconstruction and cover were chosen, and weren't tested against others. For this record DFT relaxed all but the 56 held atoms of the slab's 129 (Ga₄₄As₅₆CH₂₈), in a periodic cell of 15.97 by 15.97 Å at 90° (2.55 nm²) that is 22.5 Å high.", "dft": "Plane-wave PAW DFT in our DFT code, with a cutoff of 510 eV (around which the plane waves fade out), the single k-point (0.25, 0.25), Gaussian smearing of 0.02 eV and a dipole correction. Each gas is one molecule in a box, at the same cutoff. Structures were converged on r²SCAN+rVV10's own forces, to 0.03 eV/Å unless a doubt says otherwise, by our optimiser, in which a learned potential only chooses the next point. Each energy is then a single point with a search for lower electronic states, magnetic ones included. The values in HSE06-D3(BJ), rev-vdW-DF2, RPBE and ωB97M-V are such single points on r²SCAN+rVV10's structures, and not those methods' own minima or saddles. RPBE has no dispersion term, so can put a state that dispersion binds, as it does a large adsorbed molecule, far too high.", "search": "Paths were searched with the potential PET-MAD (PET-MAD-S 1.6, learned from r²SCAN without spin), with D3(BJ) added. From 2 choices of reacting atoms it relaxed 104 poses with the bonds half made, tried to climb from 10 of them to saddles, and drove the bonds from 10 other starts, and found 20 paths, repeats included. A first search, which drew the gas to the group's own site, gave a higher path. This one drew it to the bare atoms beside that site. 2 of the lowest paths were then tried in DFT. The record gives one that runs downhill from the gas if there is one, and otherwise the lowest, preferring those without side reactions. Each saddle has a negative curvature in DFT, and was followed down on both sides. A lower path, or another reaction altogether, may exist. Any barrier between the gas and the path's start wasn't searched for in DFT.", "zero_point_terms": "They are harmonic, from the vibrations of 16 atoms at and around the reacting bonds, with all the others held. Each is for r²SCAN+rVV10's own states, and needn't suit a method whose value is between others.", "warnings": "The optimiser's points go through the program's interface for dynamics, which can warn of a trajectory's energy whenever the search jumps to an unrelated structure. A real change of electronic state at a given structure shows against its single point, and is then listed as a doubt."}, "known_errors": ["This sort of step hasn't been checked against measurements. Where 17 of our saddles' energies from the gas were set against experiments, mostly for small molecules on silicon and metals, r²SCAN+rVV10 was off by 0.38 eV on average (70% of their mean size), and too low in 16. On the same structures the error was 0.30 eV (55%) in rev-vdW-DF2, 0.28 eV (51%) in RPBE.", "In 94 random steps of this kind, a second search with two to four times the tries found a path more than 0.1 eV lower, or one with no barrier, in 6, where barriers averaged 1.0 eV. Six slower ones hadn't ended, and neither search can find a mechanism that wasn't among its routes.", "On our structures, mostly of non-metals, VASP's single points repeated 133 of r²SCAN+rVV10's barriers to 0.008 eV on average (1% of their mean size), and 159 reaction energies to 0.012 eV (1%). A finer k-mesh moved such values by under 0.01 eV on average (under 1%), and by 0.17 eV at most.", "Energies are electronic ones, extrapolated to no smearing, with no zero-point, thermal or entropy terms and no spin–orbit coupling. They hold for this slab and coverage, and the slab's size wasn't varied for this case."], "reacting_bonds": {"site_and_mechanism": "the molecule's H atom bonds to the surface group's C atom, and the rest of the molecule stays on the surface", "bonds_to_form": ["H131–C126"], "bonds_to_break": ["P130–H131", "Ga14–C126"], "pairs_that_the_search_drew_together": ["P130–Ga17"]}, "outcome": "One saddle was found on the path.", "values": [{"quantity": "barrier", "definition": "The energy of the saddle less that of the path's start.", "eV": {"r²SCAN+rVV10": 1.34, "HSE06-D3(BJ)": 1.39, "rev-vdW-DF2": 1.28, "RPBE": 1.34, "ωB97M-V": 1.59}, "agreement": "The slab's 4 methods with dispersion span 0.31 eV, or 23% of r²SCAN+rVV10's value.", "zero_point_term_to_add_eV": {"r²SCAN+rVV10": -0.09}}, {"quantity": "saddle's energy from the gas", "definition": "The energy of the saddle less that of the reactants apart. It's negative where the saddle lies below the gas's level.", "eV": {"r²SCAN+rVV10": 0.52, "HSE06-D3(BJ)": 0.43, "rev-vdW-DF2": 0.65, "RPBE": 1.23, "ωB97M-V": 0.8}, "agreement": "The slab's 4 methods with dispersion agree on the sign, and span 0.37 eV, or 71% of r²SCAN+rVV10's value. RPBE, without dispersion, has the same sign as r²SCAN+rVV10.", "zero_point_term_to_add_eV": {"r²SCAN+rVV10": -0.01}}, {"quantity": "reverse barrier", "definition": "The energy of the saddle less that of the path's end.", "eV": {"r²SCAN+rVV10": 0.97, "HSE06-D3(BJ)": 0.99, "rev-vdW-DF2": 1.07, "RPBE": 1.24, "ωB97M-V": 1.2}, "agreement": "The slab's 4 methods with dispersion span 0.23 eV, or 24% of r²SCAN+rVV10's value.", "zero_point_term_to_add_eV": {"r²SCAN+rVV10": -0.1}}, {"quantity": "adsorption energy", "definition": "The energy of the path's start less that of the reactants apart. It's negative where the gas binds, before it reacts. Only places near the reacting sites were searched.", "eV": {"r²SCAN+rVV10": -0.82, "HSE06-D3(BJ)": -0.96, "rev-vdW-DF2": -0.63, "RPBE": -0.11, "ωB97M-V": -0.79}, "agreement": "The slab's 4 methods with dispersion agree on the sign, and span 0.33 eV, or 40% of r²SCAN+rVV10's value. RPBE, without dispersion, has the same sign as r²SCAN+rVV10.", "zero_point_term_to_add_eV": {"r²SCAN+rVV10": 0.08}}, {"quantity": "reaction energy", "definition": "The energy of the products apart less that of the reactants apart. It's negative where the step releases energy. The surface after was relaxed from this path's end, and may not be in its lowest form.", "eV": {"r²SCAN+rVV10": -0.23, "HSE06-D3(BJ)": -0.3, "rev-vdW-DF2": -0.25, "RPBE": -0.16, "ωB97M-V": -0.14}, "agreement": "The slab's 4 methods with dispersion agree on the sign, and span 0.16 eV, or 70% of r²SCAN+rVV10's value. RPBE, without dispersion, has the same sign as r²SCAN+rVV10.", "zero_point_term_to_add_eV": {"r²SCAN+rVV10": 0.06}}, {"quantity": "reaction energy to the lowest product found", "definition": "The same equation's energy, to the lowest product of a separate search over sites and conformers, which a learned potential proposed and DFT relaxed. This case's series take this value. In it Ga11 is bonded to As2, As23 and As27; Ga14 is bonded to P130, As31, As4 and As27; P130 is bonded to H132, H133 and Ga14.", "eV": {"r²SCAN+rVV10": -0.74, "HSE06-D3(BJ)": -0.83, "rev-vdW-DF2": -0.73, "RPBE": -0.67, "ωB97M-V": -0.68}, "agreement": "The slab's 4 methods with dispersion agree on the sign, and span 0.15 eV, or 20% of r²SCAN+rVV10's value. RPBE, without dispersion, has the same sign as r²SCAN+rVV10."}, {"quantity": "reaction energy before anything leaves", "definition": "The energy of the path's end less that of the reactants apart.", "eV": {"r²SCAN+rVV10": -0.45, "HSE06-D3(BJ)": -0.57, "rev-vdW-DF2": -0.42, "RPBE": -0.01, "ωB97M-V": -0.4}, "agreement": "The slab's 4 methods with dispersion agree on the sign, and span 0.17 eV, or 38% of r²SCAN+rVV10's value.", "zero_point_term_to_add_eV": {"r²SCAN+rVV10": 0.08}}, {"quantity": "desorption energy of what leaves", "definition": "The energy of the products apart less that of the path's end. It includes the surface's relaxation afterwards, and no barrier to it was searched for.", "eV": {"r²SCAN+rVV10": 0.22, "HSE06-D3(BJ)": 0.27, "rev-vdW-DF2": 0.17, "RPBE": -0.16, "ωB97M-V": 0.26}, "agreement": "The slab's 4 methods with dispersion agree on the sign, and span 0.10 eV, or 45% of r²SCAN+rVV10's value. RPBE, without dispersion, has the opposite sign to r²SCAN+rVV10.", "zero_point_term_to_add_eV": {"r²SCAN+rVV10": -0.02}}], "rate_constants": {"about": "log₁₀ of rates in s⁻¹ over one saddle at one site, by harmonic transition-state theory. Each takes its method's energies, and r²SCAN+rVV10's quantum vibrations of the atoms that the zero-point terms cover, with those under 50 cm⁻¹ raised to that. The spread is that of the methods with dispersion. It isn't the whole error, since tunnelling, other paths, anharmonic motion and the other atoms' entropy are left out. None is given where a barrier is too low for the theory, or from a molecule that the method binds by under 3kT. They haven't been checked against measurements, and aren't rates of growth or etching.", "tables": [{"of": "From the gas over the saddle. It's for a free site and an ideal gas at 1 Torr, and holds while adsorbed molecules mostly desorb again. None is given where they would mostly fill the site.", "rates": [{"celsius": 400, "log10_per_second": {"r²SCAN+rVV10": -2.2, "HSE06-D3(BJ)": -1.5, "rev-vdW-DF2": -3.2, "RPBE": -7.5, "ωB97M-V": -4.3}, "spread_in_decades": 2.8}, {"celsius": 550, "log10_per_second": {"r²SCAN+rVV10": -1.4, "HSE06-D3(BJ)": -0.8, "rev-vdW-DF2": -2.2, "RPBE": -5.7, "ωB97M-V": -3.1}, "spread_in_decades": 2.3}, {"celsius": 700, "log10_per_second": {"r²SCAN+rVV10": -0.8, "HSE06-D3(BJ)": -0.3, "rev-vdW-DF2": -1.5, "RPBE": -4.5, "ωB97M-V": -2.3}, "spread_in_decades": 2.0}]}, {"of": "From the path's start over the saddle. The molecule can desorb instead, so this doesn't rank gases by how readily they react.", "rates": [{"celsius": 400, "log10_per_second": {"r²SCAN+rVV10": 2.8, "HSE06-D3(BJ)": 2.4, "rev-vdW-DF2": 3.2, "RPBE": null, "ωB97M-V": 0.9}, "spread_in_decades": 2.3}, {"celsius": 550, "log10_per_second": {"r²SCAN+rVV10": 4.5, "HSE06-D3(BJ)": 4.2, "rev-vdW-DF2": 4.9, "RPBE": null, "ωB97M-V": 2.9}, "spread_in_decades": 2.0}, {"celsius": 700, "log10_per_second": {"r²SCAN+rVV10": 5.7, "HSE06-D3(BJ)": 5.4, "rev-vdW-DF2": 6.0, "RPBE": null, "ωB97M-V": 4.4}, "spread_in_decades": 1.6}]}, {"of": "Backwards from the path's end over the saddle. The molecule can desorb instead, so this doesn't rank gases by how readily they react.", "rates": [{"celsius": 400, "log10_per_second": {"r²SCAN+rVV10": 3.7, "HSE06-D3(BJ)": 3.5, "rev-vdW-DF2": null, "RPBE": null, "ωB97M-V": 2.0}}, {"celsius": 550, "log10_per_second": {"r²SCAN+rVV10": null, "HSE06-D3(BJ)": 4.7, "rev-vdW-DF2": null, "RPBE": null, "ωB97M-V": 3.5}}]}]}, "states": {"about": "All of these are r²SCAN+rVV10's, unless a key names another method. An atom's number is its place in the cell, and a bonded neighbour is any atom within about 1.3 times the sum of the covalent radii, which at a saddle can be a mere contact. Energies count from the surface before the step, with any arriving gas far away. An imaginary wavenumber is from DFT's curvature along a direction that the optimiser's model gave, so its size is a lower limit. Stiff vibrations are the harmonic ones above 1300 cm⁻¹, of the atoms around the reacting bonds alone. Bader's charges are left out where their basins were doubtful, and on a slab with covalent bonds between like atoms, where their signs can mislead. Löwdin's are on another scale, and are too positive by the electrons that their orbitals miss, as their mean shows. A slab's gap and edges are those of the whole thin slab at its k-points, surface states and underside included, so they aren't the material's own. Those points omit Γ, so they can overstate even the slab's gap, and serve only to compare states. Where a molecule has no bound empty level, its LUMO is a state of its box. The dipole is the whole cell's, and is positive where its positive end is on top.", "in_order": [{"state": "the surface before the step", "is": "a minimum", "lengths_Å": {"Ga14–C126": 1.96}, "stiff_vibrations_per_cm": [1438, 1442, 2187, 3026, 3113, 3121], "bonded_neighbours_Å": {"Ga14": "C126 1.96, As31 2.46, As27 2.51, As4 2.51", "Ga17": "As6 2.40, As31 2.40, As35 2.44", "C126": "H129 1.09, H128 1.09, H127 1.09, Ga14 1.96"}, "loewdin_charges_e": {"Ga14": 0.32, "Ga17": 0.23, "C126": -0.73, "mean of all atoms": 0.03}, "gap_eV": {"r²SCAN+rVV10": 1.56, "HSE06-D3(BJ)": 2.0}, "band_edges_from_the_vacuum_eV": {"r²SCAN+rVV10": {"highest_filled": -5.18, "lowest_empty": -3.62}, "HSE06-D3(BJ)": {"highest_filled": -5.4, "lowest_empty": -3.4}}, "dipole_e_Å": -0.6}, {"state": "the arriving gas", "is": "a molecule of PH₃", "lengths_Å": {"P130–H131": 1.42}, "stiff_vibrations_per_cm": [2395, 2403, 2405], "bonded_neighbours_Å": {"P130": "H131 1.42, H132 1.42, H133 1.42", "H131": "P130 1.42"}, "loewdin_charges_e": {"P130": 0.06, "H131": 0.04, "mean of all atoms": 0.05}, "homo_lumo_gap_eV": {"r²SCAN+rVV10": 6.77, "HSE06-D3(BJ)": 6.92}}, {"state": "the path's start", "is": "a minimum", "energy_eV": -0.82, "lengths_Å": {"H131–C126": 2.92, "P130–H131": 1.41, "Ga14–C126": 1.97, "P130–Ga17": 2.48}, "bonded_neighbours_Å": {"Ga14": "C126 1.97, As31 2.46, As27 2.50, As4 2.51", "Ga17": "As31 2.42, As6 2.45, As35 2.48, P130 2.48", "C126": "H129 1.09, H128 1.09, H127 1.09, Ga14 1.97", "P130": "H131 1.41, H132 1.41, H133 1.41, Ga17 2.48", "H131": "P130 1.41"}, "loewdin_charges_e": {"Ga14": 0.3, "Ga17": 0.07, "C126": -0.74, "P130": 0.36, "H131": 0.07, "mean of all atoms": 0.03}, "gap_eV": {"r²SCAN+rVV10": 1.62, "HSE06-D3(BJ)": 2.05}, "dipole_e_Å": -0.31}, {"state": "the saddle", "is": "a saddle", "energy_eV": 0.52, "lengths_Å": {"H131–C126": 1.36, "P130–H131": 1.82, "Ga14–C126": 2.21, "P130–Ga17": 2.36}, "angles_deg": {"P130–H131–C126": 162, "Ga14–C126–H131": 73}, "imaginary_wavenumber_per_cm": 1155, "bonded_neighbours_Å": {"Ga14": "C126 2.21, As31 2.43, As4 2.49, As27 2.49", "Ga17": "P130 2.36, As31 2.46, As6 2.47, As35 2.48", "C126": "H128 1.09, H127 1.09, H129 1.10, H131 1.36, Ga14 2.21", "P130": "H133 1.41, H132 1.41, H131 1.82, Ga17 2.36", "H131": "C126 1.36, P130 1.82"}, "loewdin_charges_e": {"Ga14": 0.28, "Ga17": 0.08, "C126": -0.72, "P130": 0.08, "H131": 0.19, "mean of all atoms": 0.03}, "gap_eV": {"r²SCAN+rVV10": 1.57, "HSE06-D3(BJ)": 2.02}, "dipole_e_Å": -0.41}, {"state": "the path's end", "is": "a minimum", "energy_eV": -0.45, "lengths_Å": {"H131–C126": 1.1, "P130–H131": 3.07, "Ga14–C126": 3.06, "P130–Ga17": 2.34}, "bonded_neighbours_Å": {"Ga14": "As31 2.38, As27 2.42, As4 2.45", "Ga17": "P130 2.34, As6 2.49, As31 2.49, As35 2.53", "C126": "H128 1.09, H127 1.09, H129 1.09, H131 1.10", "P130": "H133 1.42, H132 1.42, Ga17 2.34", "H131": "C126 1.10"}, "loewdin_charges_e": {"Ga14": 0.26, "Ga17": 0.1, "C126": -0.61, "P130": -0.08, "H131": 0.18, "mean of all atoms": 0.03}, "gap_eV": {"r²SCAN+rVV10": 1.5, "HSE06-D3(BJ)": 1.95}, "dipole_e_Å": -0.68}, {"state": "the surface after the step", "is": "a minimum", "lengths_Å": {"P130–Ga17": 2.34}, "stiff_vibrations_per_cm": [2198, 2355, 2363], "bonded_neighbours_Å": {"Ga14": "As31 2.37, As27 2.42, As4 2.45", "Ga17": "P130 2.34, As6 2.49, As31 2.49, As35 2.53", "P130": "H133 1.42, H132 1.42, Ga17 2.34"}, "loewdin_charges_e": {"Ga14": 0.26, "Ga17": 0.11, "P130": -0.07, "mean of all atoms": 0.03}, "gap_eV": {"r²SCAN+rVV10": 1.38, "HSE06-D3(BJ)": 1.83}, "band_edges_from_the_vacuum_eV": {"r²SCAN+rVV10": {"highest_filled": -5.28, "lowest_empty": -3.9}, "HSE06-D3(BJ)": {"highest_filled": -5.5, "lowest_empty": -3.67}}, "dipole_e_Å": -0.76}, {"state": "the leaving gas", "is": "a molecule of CH₄", "lengths_Å": {"H131–C126": 1.09}, "bonded_neighbours_Å": {"C126": "H131 1.09, H129 1.09, H127 1.09, H128 1.09", "H131": "C126 1.09"}, "loewdin_charges_e": {"C126": -0.65, "H131": 0.21, "mean of all atoms": 0.04}, "homo_lumo_gap_eV": {"r²SCAN+rVV10": 9.73, "HSE06-D3(BJ)": 10.18}}]}, "structures": {"about": "Positions in Å of the reacting groups and the atoms that hold them, with the vacuum along +z. The slab is periodic in its plane, so two bonded atoms may be printed a cell apart. The minima and saddles are r²SCAN+rVV10's.", "the path's start": "As4 8.04 6.82 15.20; As6 8.00 9.27 15.59; Ga14 10.18 6.10 14.11; Ga17 9.74 9.82 13.96; As27 10.07 4.00 12.76; As31 10.14 7.95 12.48; As35 10.08 11.97 12.76; C126 11.73 6.03 15.33; H127 12.58 6.54 14.89; H128 11.49 6.49 16.29; H129 12.00 4.99 15.51; P130 11.67 9.96 15.52; H131 12.13 8.80 16.16; H132 11.31 10.73 16.65; H133 12.88 10.59 15.14", "the saddle": "As4 8.03 6.88 15.23; As6 7.97 9.32 15.59; Ga14 10.06 6.17 13.98; Ga17 9.83 9.86 14.07; As27 10.08 4.00 12.76; As31 10.12 8.05 12.44; As35 10.09 11.97 12.79; C126 11.78 5.98 15.34; H127 12.80 6.14 15.00; H128 11.72 6.00 16.43; H129 11.57 4.93 15.08; P130 11.54 9.11 15.51; H131 11.47 7.30 15.27; H132 11.21 9.51 16.83; H133 12.82 9.70 15.39", "the path's end": "As4 7.96 6.85 15.23; As6 7.98 9.28 15.63; Ga14 9.74 6.11 13.71; Ga17 9.97 9.85 14.25; As27 10.10 3.93 12.73; As31 10.15 8.11 12.48; As35 10.07 11.93 12.80; C126 12.19 5.93 15.53; H127 13.16 6.00 15.03; H128 12.31 6.05 16.61; H129 11.74 4.96 15.32; P130 11.72 9.78 15.80; H131 11.57 6.77 15.19; H132 11.10 10.80 16.58; H133 12.58 10.69 15.13"}, "run_times": ["relaxations with the learned potential PET-MAD and D3(BJ) (129 atoms): 34 s on 8 vCPUs (Intel Xeon).", "search for the step's paths with the learned potential PET-MAD and D3(BJ), 2 runs (133 atoms): 1,766 to 1,771 s each on 16 vCPUs (AMD EPYC).", "r²SCAN+rVV10 relaxation in our DFT code, with the learned potential PET-MAD choosing the steps, 14 runs (128 to 133 atoms): 75 to 310 s each on 16 vCPUs (AMD EPYC, Intel Xeon).", "r²SCAN+rVV10 single point in our DFT code, with a search for lower electronic states, 20 runs (128 to 133 atoms): 189 to 636 s each on 16 vCPUs (AMD EPYC, Intel Xeon, Intel Xeon 6975P-C).", "r²SCAN+rVV10 relaxation of a molecule in our DFT code, with the learned potential PET-MAD choosing the steps, 4 runs (4 to 5 atoms): 12 to 27 s each on 8 vCPUs (AMD EPYC).", "r²SCAN+rVV10 single point of a molecule in our DFT code, with a search for lower electronic states, 3 runs (4 to 5 atoms): 16 to 26 s each on 8 vCPUs (AMD EPYC).", "r²SCAN+rVV10 search for saddles and their ends in our DFT code, with the learned potential PET-MAD choosing the steps, 2 runs (133 atoms): 1,879 to 6,889 s each on 16 vCPUs (Intel Xeon).", "rev-vdW-DF2 single point of a molecule in our DFT code, with a search for lower electronic states, 3 runs (4 to 5 atoms): 9 to 36 s each on 8 vCPUs (AMD EPYC, Intel Xeon).", "RPBE single point of a molecule in our DFT code, with a search for lower electronic states, 3 runs (4 to 5 atoms): 6 to 16 s each on 8 vCPUs (AMD EPYC, Intel Xeon).", "HSE06-D3(BJ) single point of a molecule in our DFT code, with a search for lower electronic states, 3 runs (4 to 5 atoms): 10 to 34 s each on 8 vCPUs (AMD EPYC, Intel Xeon).", "ωB97M-V single point of a molecule in our DFT code, with a search for lower electronic states, 3 runs (4 to 5 atoms): 29 to 72 s each on 8 vCPUs (AMD EPYC, Intel Xeon).", "rev-vdW-DF2 single point in our DFT code, with a search for lower electronic states, 3 runs (128 to 129 atoms): 126 to 307 s each on 16 vCPUs (AMD EPYC, Intel Xeon).", "RPBE single point in our DFT code, with a search for lower electronic states, 3 runs (128 to 129 atoms): 137 to 183 s each on 16 vCPUs (AMD EPYC).", "a run of our DFT code that needed more memory, 5 runs (128 to 129 atoms): 426 to 1,112 s each on 16 vCPUs (AMD EPYC).", "HSE06-D3(BJ) single point in our DFT code, with a search for lower electronic states (129 atoms): 710 s on 32 vCPUs (AMD EPYC).", "ωB97M-V single point in our DFT code, with a search for lower electronic states, 2 runs (129 atoms): 3,031 to 3,825 s each on 32 vCPUs (AMD EPYC).", "rev-vdW-DF2 single points on 4 structures in our DFT code, with a search for lower electronic states, 2 runs (133 atoms): 950 to 996 s each on 16 vCPUs (AMD EPYC, Intel Xeon 6975P-C).", "RPBE single points on 4 structures in our DFT code, with a search for lower electronic states, 2 runs (133 atoms): 572 to 784 s each on 16 vCPUs (AMD EPYC).", "HSE06-D3(BJ) single points on 4 structures in our DFT code, with a search for lower electronic states (133 atoms): 7,128 s on 32 vCPUs (AMD EPYC 9755).", "ωB97M-V single points on 4 structures in our DFT code, with a search for lower electronic states (133 atoms): 33,753 s on 32 vCPUs (Intel Xeon).", "r²SCAN+rVV10 force constants by finite differences in our DFT code, 10 runs (128 to 133 atoms): 1,257 to 5,978 s each on 16 vCPUs (AMD EPYC, Intel Xeon).", "r²SCAN+rVV10 force constants by finite differences in our DFT code, 3 runs (4 to 5 atoms): 36 to 135 s each on 8 vCPUs (AMD EPYC, Intel Xeon).", "HSE06-D3(BJ) single point in our DFT code, with a search for lower electronic states (129 atoms): 2,992 s on 16 vCPUs (AMD EPYC 9755).", "HSE06-D3(BJ) single points on 4 structures in our DFT code, with a search for lower electronic states (133 atoms): 135 s on one H100.", "ωB97M-V single points on 4 structures in our DFT code, with a search for lower electronic states (133 atoms): 377 s on one H100.", "search for the lowest product with the learned potential PET-MAD and D3(BJ) (133 atoms): 235 s on 16 vCPUs (Intel Xeon).", "HSE06-D3(BJ) single point in our DFT code, with a search for lower electronic states (128 atoms): 35 s on one H100.", "ωB97M-V single point in our DFT code, with a search for lower electronic states (128 atoms): 97 s on one H100."]}